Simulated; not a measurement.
{"series": "Ions by the loss of SiH3 from AsHₙ(SiH3), in the gas", "what_changes": "the number of H ligands, n", "about": "These values are gathered from the members' own records, and the series may have further members that aren't given here. A pair of members is compared in the methods that have both. The methods disagree on it if two put it in opposite orders, each by more than any stated margin, and it's otherwise too close to tell if one is within that margin. Signs are counted likewise. A percentage is null where the mean size is within the margin. Agreement between methods doesn't show that they're right.", "quantities": [{"quantity": "the threshold at 0 K of dissociative attachment, with the electron on what is lost, in eV", "methods_and_checks": ["A threshold is the least energy that an electron has to bring for the parts at rest, with no barrier or resonance calculated, and a negative one means that the step gives out energy. Single points in PySCF, in a triple-zeta basis with diffuse functions (quadruple zeta for CCSD(T)), on ωB97X-D3(BJ) structures, with a shared spin–orbit shift and, unless the value is vertical, zero-point energy. A member may never have been made. Each ion has the lowest form that any start reached. Other isomers weren't searched for, and may lie lower. Thresholds of attachment aren't checked against measurements."], "members": [{"member": "e⁻ + As(SiH3) → As + SiH3⁻", "ωB97M-V": 1.03, "PBE0-D3(BJ)": 1.15, "r²SCAN-D4": 1.17, "B2GP-PLYP-D3(BJ)": 1.16, "CCSD(T)": 0.93}, {"member": "e⁻ + AsH(SiH3) → AsH + SiH3⁻", "ωB97M-V": 1.17, "PBE0-D3(BJ)": 1.28, "r²SCAN-D4": 1.26, "B2GP-PLYP-D3(BJ)": 1.32, "CCSD(T)": 1.13}, {"member": "e⁻ + AsH2(SiH3) → AsH2 + SiH3⁻", "ωB97M-V": 1.32, "PBE0-D3(BJ)": 1.41, "r²SCAN-D4": 1.35, "B2GP-PLYP-D3(BJ)": 1.48, "CCSD(T)": 1.33}], "agreement": {"margin": 0.05, "all methods": {"on_each_member's_sign": {"agree": 3, "disagree": 0}, "on_each_pair's_order": {"agree": 3, "disagree": 0}}, "PBE0-D3(BJ) against ωB97M-V": {"on_each_member's_sign": {"agree": 3, "disagree": 0}, "on_each_pair's_order": {"agree": 3, "disagree": 0}, "mean_difference": 0.107, "mean_absolute_difference_as_percent_of_the_mean_size": 9.1, "mean_absolute_difference_in_changes_between_members_as_percent_of_their_mean_size": 10.3}, "r²SCAN-D4 against ωB97M-V": {"on_each_member's_sign": {"agree": 3, "disagree": 0}, "on_each_pair's_order": {"agree": 3, "disagree": 0}, "mean_difference": 0.0867, "mean_absolute_difference_as_percent_of_the_mean_size": 7.4, "mean_absolute_difference_in_changes_between_members_as_percent_of_their_mean_size": 37.9}, "B2GP-PLYP-D3(BJ) against ωB97M-V": {"on_each_member's_sign": {"agree": 3, "disagree": 0}, "on_each_pair's_order": {"agree": 3, "disagree": 0}, "mean_difference": 0.147, "mean_absolute_difference_as_percent_of_the_mean_size": 12.5, "mean_absolute_difference_in_changes_between_members_as_percent_of_their_mean_size": 10.3}, "CCSD(T) against ωB97M-V": {"on_each_member's_sign": {"agree": 3, "disagree": 0}, "on_each_pair's_order": {"agree": 3, "disagree": 0}, "mean_difference": -0.0433, "mean_absolute_difference_as_percent_of_the_mean_size": 4.3, "mean_absolute_difference_in_changes_between_members_as_percent_of_their_mean_size": 37.9}}}, {"quantity": "the threshold at 0 K of dissociative ionisation, in eV", "methods_and_checks": ["A threshold is the least energy that an electron has to bring for the parts at rest, with no barrier or resonance calculated, and a negative one means that the step gives out energy. Single points in PySCF, in a triple-zeta basis with diffuse functions (quadruple zeta for CCSD(T)), on ωB97X-D3(BJ) structures, with a shared spin–orbit shift and, unless the value is vertical, zero-point energy. A member may never have been made. Each ion has the lowest form that any start reached. Other isomers weren't searched for, and may lie lower. The check that follows covers only the members that are marked as within it. On 16 measured thresholds of dissociative ionisation (of halomethanes, three hydrides and three carbonyls), ωB97M-V is off by a mean of 0.25 eV (2.1%), which passes the limit of 3% that was set beforehand, as do its trends."], "members": [{"member": "e⁻ + As(SiH3) → As⁺ + SiH3 + 2 e⁻", "note": "One determinant may give only part of the spin–orbit lowering of the free As⁺, so thresholds that produce it may be too high.", "ωB97M-V": 12.09, "PBE0-D3(BJ)": 12.29, "r²SCAN-D4": 12.41, "B2GP-PLYP-D3(BJ)": 12.09, "CCSD(T)": 12.1}, {"member": "e⁻ + AsH(SiH3) → AsH⁺ + SiH3 + 2 e⁻", "ωB97M-V": 12.05, "PBE0-D3(BJ)": 12.22, "r²SCAN-D4": 12.32, "B2GP-PLYP-D3(BJ)": 12.05, "CCSD(T)": 12.06}, {"member": "e⁻ + AsH2(SiH3) → AsH2⁺ + SiH3 + 2 e⁻", "ωB97M-V": 12.07, "PBE0-D3(BJ)": 12.22, "r²SCAN-D4": 12.29, "B2GP-PLYP-D3(BJ)": 12.07, "CCSD(T)": 12.06}], "agreement": {"margin": 0.05, "all methods": {"on_each_member's_sign": {"agree": 3, "disagree": 0}, "on_each_pair's_order": {"agree": 0, "disagree": 0, "too_close_to_tell": 3}}, "PBE0-D3(BJ) against ωB97M-V": {"on_each_member's_sign": {"agree": 3, "disagree": 0}, "on_each_pair's_order": {"agree": 0, "disagree": 0, "too_close_to_tell": 3}, "mean_difference": 0.173, "mean_absolute_difference_as_percent_of_the_mean_size": 1.4, "mean_absolute_difference_in_changes_between_members_as_percent_of_their_mean_size": null}, "r²SCAN-D4 against ωB97M-V": {"on_each_member's_sign": {"agree": 3, "disagree": 0}, "on_each_pair's_order": {"agree": 0, "disagree": 0, "too_close_to_tell": 3}, "mean_difference": 0.27, "mean_absolute_difference_as_percent_of_the_mean_size": 2.2, "mean_absolute_difference_in_changes_between_members_as_percent_of_their_mean_size": null}, "B2GP-PLYP-D3(BJ) against ωB97M-V": {"on_each_member's_sign": {"agree": 3, "disagree": 0}, "on_each_pair's_order": {"agree": 0, "disagree": 0, "too_close_to_tell": 3}, "mean_difference": 0.0, "mean_absolute_difference_as_percent_of_the_mean_size": 0.0, "mean_absolute_difference_in_changes_between_members_as_percent_of_their_mean_size": null}, "CCSD(T) against ωB97M-V": {"on_each_member's_sign": {"agree": 3, "disagree": 0}, "on_each_pair's_order": {"agree": 0, "disagree": 0, "too_close_to_tell": 3}, "mean_difference": 0.00333, "mean_absolute_difference_as_percent_of_the_mean_size": 0.1, "mean_absolute_difference_in_changes_between_members_as_percent_of_their_mean_size": null}}}, {"quantity": "the threshold at 0 K of dissociative attachment, with the electron on what remains, in eV", "methods_and_checks": ["A threshold is the least energy that an electron has to bring for the parts at rest, with no barrier or resonance calculated, and a negative one means that the step gives out energy. Single points in PySCF, in a triple-zeta basis with diffuse functions (quadruple zeta for CCSD(T)), on ωB97X-D3(BJ) structures, with a shared spin–orbit shift and, unless the value is vertical, zero-point energy. A member may never have been made. Each ion has the lowest form that any start reached. Other isomers weren't searched for, and may lie lower. Thresholds of attachment aren't checked against measurements."], "members": [{"member": "e⁻ + As(SiH3) → As⁻ + SiH3", "ωB97M-V": 1.68, "PBE0-D3(BJ)": 1.68, "r²SCAN-D4": 1.59, "B2GP-PLYP-D3(BJ)": 1.69, "CCSD(T)": 1.59}, {"member": "e⁻ + AsH(SiH3) → AsH⁻ + SiH3", "ωB97M-V": 1.57, "PBE0-D3(BJ)": 1.57, "r²SCAN-D4": 1.47, "B2GP-PLYP-D3(BJ)": 1.59, "CCSD(T)": 1.48}, {"member": "e⁻ + AsH2(SiH3) → AsH2⁻ + SiH3", "ωB97M-V": 1.57, "PBE0-D3(BJ)": 1.56, "r²SCAN-D4": 1.46, "B2GP-PLYP-D3(BJ)": 1.6, "CCSD(T)": 1.49}], "agreement": {"margin": 0.05, "all methods": {"on_each_member's_sign": {"agree": 3, "disagree": 0}, "on_each_pair's_order": {"agree": 2, "disagree": 0, "too_close_to_tell": 1}}, "PBE0-D3(BJ) against ωB97M-V": {"on_each_member's_sign": {"agree": 3, "disagree": 0}, "on_each_pair's_order": {"agree": 2, "disagree": 0, "too_close_to_tell": 1}, "mean_difference": -0.00333, "mean_absolute_difference_as_percent_of_the_mean_size": 0.2, "mean_absolute_difference_in_changes_between_members_as_percent_of_their_mean_size": 9.1}, "r²SCAN-D4 against ωB97M-V": {"on_each_member's_sign": {"agree": 3, "disagree": 0}, "on_each_pair's_order": {"agree": 2, "disagree": 0, "too_close_to_tell": 1}, "mean_difference": -0.1, "mean_absolute_difference_as_percent_of_the_mean_size": 6.2, "mean_absolute_difference_in_changes_between_members_as_percent_of_their_mean_size": 18.2}, "B2GP-PLYP-D3(BJ) against ωB97M-V": {"on_each_member's_sign": {"agree": 3, "disagree": 0}, "on_each_pair's_order": {"agree": 2, "disagree": 0, "too_close_to_tell": 1}, "mean_difference": 0.02, "mean_absolute_difference_as_percent_of_the_mean_size": 1.2, "mean_absolute_difference_in_changes_between_members_as_percent_of_their_mean_size": 18.2}, "CCSD(T) against ωB97M-V": {"on_each_member's_sign": {"agree": 3, "disagree": 0}, "on_each_pair's_order": {"agree": 2, "disagree": 0, "too_close_to_tell": 1}, "mean_difference": -0.0867, "mean_absolute_difference_as_percent_of_the_mean_size": 5.4, "mean_absolute_difference_in_changes_between_members_as_percent_of_their_mean_size": 9.1}}}]}